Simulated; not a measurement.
{"formula": "La5Y2Mg", "space_group": "Fmm2", "property": "relaxed structure and formation energy", "method": {"name": "r²SCAN", "program": "dft", "known_error": "On alloys and other crystals with few anions or none in our tests, it missed measured formation enthalpies by 0.05 eV per atom and volumes by 1.5% on average. Its competing phases and elements may have used any of our builds. Put on one zero, their energies agreed within 0.13 meV per atom in nine of ten, but about one magnetic run in fifty ended in another state."}, "notes": ["A learned potential took the relaxation's first steps, and DFT finished it. No distortion of lower symmetry was looked for, except any that an order of spins or orbitals brings, so the crystal may be unstable against one.", "The hull is built from a list of measured and predicted phases of these elements, in the same method. Most of those were relaxed by a learned potential and then loosely by DFT, which in a few left the potential's cell as it was.", "In our tests the cohesive energies of 22 transition metals missed by 0.4 eV per atom on average, and a compound carries its elements' errors in proportion.", "The states at the Fermi level are averaged over about 0.1 eV.", "A label such as La1 counts that element's sites, in the structure's order.", "The formation energy is relative to double hcp La, hcp Y (ferromagnetic in r²SCAN, unlike the real metal; the moments lower that metal by about 40 meV per Y atom) and hcp Mg.", "Our list of phases has no other structure of this formula, so none was compared."], "caution": "Some of these results are doubtful; see the notes after them.", "values": {"formation_energy_eV_per_atom": -0.008, "energy_above_hull_meV_per_atom": 33, "cohesive_energy_eV_per_atom": 3.71, "band_gap_eV": 0.0, "states_at_fermi_level_per_eV_per_atom": 1.17, "unenhanced_sommerfeld_coefficient_mJ_per_K2_per_mol_of_atoms": 2.75, "density_g_per_cm3": 5.36, "volume_Å3_per_atom": 34.75, "magnetic_order": "ferromagnetic", "kind_of_order_is_decided_in_this_method": false, "dimensions_of_bonding": 3, "is_polar": true, "nearest_neighbours_Å": {"Y–Mg": 3.4, "La–La": 3.41}, "neighbours": {"La1": "8 La (2 at 3.51, 4 at 3.66 and 2 at 3.93 Å), 2 Y at 3.61 Å and 2 Mg at 3.72 Å [anticuboctahedron]", "La2": "6 La (2 at 3.61, 2 at 3.66 and 2 at 3.72 Å), 2 Mg at 3.63 Å and 4 Y (2 at 3.67 and 2 at 3.78 Å) [anticuboctahedron]", "La3": "6 La at 3.41 to 4.03 Å, 4 Y (2 at 3.58 and 2 at 3.68 Å) and 2 Mg at 3.70 and 3.75 Å [anticuboctahedron]", "Y": "1 Mg at 3.40 Å, 9 La at 3.58 to 3.78 Å and 2 Y at 3.74 Å [anticuboctahedron]", "Mg": "2 Y at 3.40 Å and 10 La at 3.63 to 3.75 Å [anticuboctahedron]"}, "lowest_mixture_of_other_formulas": [{"formula": "La4Mg", "space_group": "I4/mmm", "share_of_atoms": 0.625, "formation_energy_eV_per_atom": -0.065, "structure_is_from": "the Materials Project"}, {"formula": "Y", "share_of_atoms": 0.25}, {"formula": "La", "share_of_atoms": 0.125}], "energy_above_that_mixture_meV_per_atom": 33}, "structure": {"cell": {"a": 7.446, "b": 11.585, "c": 12.893}, "sites": [["La", "4a", 0, 0, 0], ["La", "8b", 0.25, 0.25, 0.0956], ["La", "8d", 0.2292, 0, 0.7621], ["Y", "8c", 0, 0.2363, 0.3502], ["Mg", "4a", 0, 0, 0.5071]], "relaxed_in": "r²SCAN", "before_relaxation": {"source": "a calculated one from the Alexandria database", "space_group": "Fmm2", "cell": {"a": 7.394, "b": 11.614, "c": 12.792}, "sites": [["La", "4a", 0, 0, 0], ["La", "8b", 0.25, 0.25, 0.0961], ["La", "8d", 0.2332, 0, 0.7625], ["Y", "8c", 0, 0.2401, 0.3491], ["Mg", "4a", 0, 0, 0.5078]]}}, "notes_on_the_results": {"notes": ["The magnetic order is undecided, since the lowest states are too close to rank with confidence. DFT often gives a metal weak moments that the real one lacks, so this one's may not be real."]}, "run_times": {"relaxation_and_ground_state": ["The learned potential PET-MAD, first guess at the structure, which DFT may not use (8 atoms): 19 s on 4 vCPUs (AMD EPYC).", "r²SCAN single point, 10 runs (8 atoms): from 15 s (5×5×5 k-mesh, light settings) to 62 s (5×5×5 k-mesh, spin-polarised, light settings) on 4 vCPUs, summing to 7.6 min.", "r²SCAN single point, 2 runs (8 atoms, spin-polarised): 30 s (5×5×5 k-mesh, light settings) and 57 s (7×7×7 k-mesh) on 16 vCPUs (AMD EPYC).", "r²SCAN relaxation (8 atoms, 189 k-points, spin-polarised, 6 steps): 61 s on 16 vCPUs (AMD EPYC).", "r²SCAN single point with band energies (8 atoms, 7×7×7 k-mesh, bands at 136 k-points, spin-polarised): 50 s on 16 vCPUs (AMD EPYC).", "Together these used 84 vCPU-minutes."]}}